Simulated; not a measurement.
{"formula": "Ca3PdPt8", "space_group": "R3m", "property": "relaxed structure and formation energy", "method": {"name": "r²SCAN", "program": "our DFT code", "known_error": "On alloys and other crystals with few anions or none in our tests, it missed measured formation enthalpies by 0.05 eV per atom and volumes by 1.5% on average. Its competing phases and elements may have used any of our builds. Put on one zero, their energies agreed within 0.13 meV per atom in nine of ten, but about one magnetic run in fifty ended in another state."}, "notes": ["A learned potential took the relaxation's first steps, and DFT finished it. No distortion of lower symmetry was looked for, except any that an order of spins or orbitals brings, so the crystal may be unstable against one.", "The values with spin–orbit coupling rest on a further run, with no atom moved. All the others leave it out. In our tests on six compounds, our DFT code and VASP differed by 0.01 eV per atom on average in the coupling's effect on the formation energy.", "The hull is built from a list of measured and predicted phases of these elements, in the same method. Most of those were relaxed by a learned potential and then loosely by DFT, which in a few left the potential's cell as it was.", "In our tests the cohesive energies of 22 transition metals missed by 0.4 eV per atom on average, and a compound carries its elements' errors in proportion.", "The states at the Fermi level are averaged over about 0.1 eV.", "A label such as Ca1 counts that element's sites, in the structure's order.", "The formation energy is relative to fcc Ca, fcc Pd (ferromagnetic in r²SCAN, unlike the real metal; the moments lower that metal by about 10 meV per Pd atom) and fcc Pt.", "Our list of phases has no other structure of this formula, so none was compared."], "values": {"formation_energy_eV_per_atom": -0.81, "energy_above_hull_meV_per_atom": 12, "cohesive_energy_eV_per_atom": 5.46, "band_gap_eV": 0.0, "states_at_fermi_level_per_eV_per_atom": 0.42, "unenhanced_sommerfeld_coefficient_mJ_per_K2_per_mol_of_atoms": 0.99, "density_g_per_cm3": 13.69, "volume_Å3_per_atom": 18.07, "magnetic_order": "none", "formation_energy_with_spin_orbit_eV_per_atom": -0.785, "band_gap_with_spin_orbit_eV": 0.0, "states_at_fermi_level_with_spin_orbit_per_eV_per_atom": 0.39, "dimensions_of_bonding": 3, "is_polar": true, "nearest_neighbours_Å": {"Pt–Pt": 2.66, "Pd–Pt": 2.97, "Ca–Pt": 3.02}, "neighbours": {"Ca1": "12 Pt (3 at 3.02, 3 at 3.12 and 6 at 3.21 Å), 3 Pd at 3.18 Å and 1 Ca at 3.40 Å", "Ca2": "12 Pt (6 at 3.13, 3 at 3.14 and 3 at 3.15 Å) and 4 Ca (3 at 3.37 and 1 at 3.40 Å)", "Ca3": "12 Pt (6 at 3.03, 3 at 3.19 and 3 at 3.34 Å), 1 Pd at 3.24 Å and 3 Ca at 3.37 Å", "Pd": "12 Pt (3 at 2.97, 3 at 3.11 and 6 at 3.24 Å) and 4 Ca (3 at 3.18 and 1 at 3.24 Å)", "Pt1": "6 Pt (3 at 2.66 and 3 at 2.68 Å), 3 Pd at 3.11 Å and 3 Ca at 3.12 Å [icosahedron]", "Pt2": "6 Pt at 2.68 Å and 6 Ca (3 at 3.14 and 3 at 3.19 Å) [icosahedron]", "Pt3": "6 Pt at 2.68 Å, 1 Pd at 2.97 Å and 5 Ca (2 at 3.13, 2 at 3.21 and 1 at 3.34 Å) [icosahedron]", "Pt4": "6 Pt (1 at 2.66, 2 at 2.67 and 3 at 2.68 Å), 4 Ca (1 at 3.02, 2 at 3.03 and 1 at 3.15 Å) and 2 Pd at 3.24 Å [icosahedron]"}, "lowest_mixture_of_other_formulas": [{"formula": "CaPt3", "space_group": "R-3m", "share_of_atoms": 0.5, "formation_energy_eV_per_atom": -0.824, "structure_is_by_analogy": true}, {"formula": "Ca3Pd2Pt7", "space_group": "R-3m", "share_of_atoms": 0.5, "formation_energy_eV_per_atom": -0.821, "structure_is_from": "OQMD"}], "energy_above_that_mixture_meV_per_atom": 12}, "structure": {"cell": {"a": 5.355, "c": 26.201}, "sites": [["Ca", "3a", 0, 0, 0], ["Ca", "3a", 0, 0, 0.1298], ["Ca", "3a", 0, 0, 0.5138], ["Pd", "3a", 0, 0, 0.6375], ["Pt", "3a", 0, 0, 0.3175], ["Pt", "3a", 0, 0, 0.8178], ["Pt", "9b", 0.1666, 0.8334, 0.4008], ["Pt", "9b", 0.1671, 0.8329, 0.9013]], "relaxed_in": "r²SCAN", "before_relaxation": {"source": "a calculated one from the Alexandria database", "space_group": "R3m", "cell": {"a": 5.4, "c": 26.368}, "sites": [["Ca", "3a", 0, 0, 0], ["Ca", "3a", 0, 0, 0.1293], ["Ca", "3a", 0, 0, 0.5133], ["Pd", "3a", 0, 0, 0.6357], ["Pt", "3a", 0, 0, 0.3173], ["Pt", "3a", 0, 0, 0.8175], ["Pt", "9b", 0.1667, 0.8333, 0.4005], ["Pt", "9b", 0.1669, 0.8331, 0.901]]}}, "notes_on_the_results": {"notes": ["The relaxed crystal is itself among the listed phases, one from Alexandria.", "No lower state came from starting with parallel spins."]}, "run_times": {"relaxation_and_ground_state": ["The learned potential PET-MAD, first guess at the structure, which DFT may not use (12 atoms): 10 s on 4 vCPUs (Intel Xeon).", "Our DFT code, r²SCAN single point, 5 runs (12 atoms): from 14 s (49 k-points, spin-polarised) to 42 s (500 k-points) on 4 vCPUs (AMD EPYC), summing to 2.2 min.", "Our DFT code, r²SCAN relaxation, 2 runs (12 atoms, 4 steps): 11 s (196 k-points) and 22 s (500 k-points) on 16 vCPUs (AMD EPYC).", "Our DFT code, r²SCAN single point with band energies (12 atoms, 242 k-points, bands at 98 k-points): 16 s on 16 vCPUs (AMD EPYC).", "Our DFT code, r²SCAN single point with density of states (12 atoms, 108 k-points, 864-point k-mesh for the density of states): 21 s on 16 vCPUs (AMD EPYC).", "Our DFT code, r²SCAN+SOC single point with density of states (12 atoms, 108 k-points, 864-point k-mesh for the density of states): 41 s on 16 vCPUs (AMD EPYC).", "Together these used 39 vCPU-minutes."]}}